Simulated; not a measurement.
{"series": "Al(CH3)2ClF* → Al(CH3)2Cl* + F*, on the clean faces of conductors", "what_changes": "the face", "about": "These values are gathered from the members' own records, and the series may have further members that aren't given here. A pair of members is compared in the methods that have both. The methods disagree on it if two put it in opposite orders, each by more than any stated margin, and it's otherwise too close to tell if one is within that margin. Signs are counted likewise. A percentage is null where the mean size is within the margin. Agreement between methods doesn't show that they're right.", "quantities": [{"quantity": "the reaction's energy, in eV", "methods_and_checks": ["Plane-wave PAW DFT. rev-vdW-DF2 made the structures and vibrations, from starts that learned potentials proposed, and r²SCAN+rVV10, optB88-vdW and RPBE are single points on those structures. optB88-vdW is close kin to rev-vdW-DF2, so their agreement shows little, and RPBE has no dispersion, so it binds large fragments too weakly. A star marks what is adsorbed. Each fragment is alone in its cell on a clean face, where a film that grows is crowded and rough. Energies are electronic, with no zero-point energy unless they say so. Against 9 binding energies of H, O and small molecules on Ru, Rh and Ir, derived from measurements, the mean absolute error was 0.33 eV (29% of the mean size) in rev-vdW-DF2, 0.49 (43%) in r²SCAN+rVV10, 0.33 (29%) in optB88-vdW and 0.29 (25%) in RPBE. In rev-vdW-DF2, all of them were too strong. RPBE's error is mostly that of NH₃ and two alkanes, which it binds too weakly or not at all. In rev-vdW-DF2, 7 differences between them of over 0.2 eV (0.61 on average) were 25% off, and 100% had the right sign. So rev-vdW-DF2 missed our pass mark (0.2 eV and 25%, with differences under 50% off and 85% right in sign). Trends between faces are barely tested. No measured case had a halogen, a precursor or a large ligand, or was on Mo or a compound. In all 26 whole reactions that were checked against tabulated enthalpies (of metal halides, carbonyls and RuO₄), all four methods put the way from the gaseous precursor to the film too far uphill, by a mean 1.6 to 1.9 eV a molecule (47% to 57% of the mean size). Their spread doesn't show this error, and how it's shared among the steps is unknown."], "members": [{"member": "Al₃Ta(110)", "rev-vdW-DF2": 0.23, "r²SCAN+rVV10": 0.17, "optB88-vdW": 0.38, "RPBE": 0.49}, {"member": "Al₃Ti(110)", "rev-vdW-DF2": 0.57, "r²SCAN+rVV10": 0.62, "optB88-vdW": 0.7, "RPBE": 0.83}, {"member": "D0₂₃-ZrAl₃(110)", "rev-vdW-DF2": 0.1, "r²SCAN+rVV10": 0.07, "optB88-vdW": 0.27, "RPBE": 0.34}, {"member": "IrAl(110)", "rev-vdW-DF2": 0.36, "r²SCAN+rVV10": 0.58, "optB88-vdW": 0.2, "RPBE": 0.12}, {"member": "RhAl(110)", "rev-vdW-DF2": 0.38, "r²SCAN+rVV10": 0.44, "optB88-vdW": 0.49, "RPBE": 0.43}, {"member": "RuAl(100)", "rev-vdW-DF2": 0.22, "r²SCAN+rVV10": 0.26, "optB88-vdW": 0.3, "RPBE": 0.37}, {"member": "RuAl(110)", "rev-vdW-DF2": 0.22, "r²SCAN+rVV10": 0.26, "optB88-vdW": 0.13, "RPBE": 0.07}, {"member": "γ-TiAl(110)", "rev-vdW-DF2": 0.38, "r²SCAN+rVV10": 0.36, "optB88-vdW": 0.52, "RPBE": 0.66}], "agreement": {"margin": 0.05, "all methods but RPBE": {"on_each_member's_sign": {"agree": 8, "disagree": 0}, "on_each_pair's_order": {"agree": 16, "disagree": 8, "too_close_to_tell": 4}}, "all methods": {"on_each_member's_sign": {"agree": 8, "disagree": 0}, "on_each_pair's_order": {"agree": 14, "disagree": 10, "too_close_to_tell": 4}}, "r²SCAN+rVV10 against rev-vdW-DF2": {"on_each_member's_sign": {"agree": 8, "disagree": 0}, "on_each_pair's_order": {"agree": 21, "disagree": 0, "too_close_to_tell": 7}, "mean_difference": 0.0375, "mean_absolute_difference_as_percent_of_the_mean_size": 21.1, "mean_absolute_difference_in_changes_between_members_as_percent_of_their_mean_size": 55.7}, "optB88-vdW against rev-vdW-DF2": {"on_each_member's_sign": {"agree": 8, "disagree": 0}, "on_each_pair's_order": {"agree": 17, "disagree": 4, "too_close_to_tell": 7}, "mean_difference": 0.0663, "mean_absolute_difference_as_percent_of_the_mean_size": 41.9, "mean_absolute_difference_in_changes_between_members_as_percent_of_their_mean_size": 78.9}, "RPBE against rev-vdW-DF2": {"on_each_member's_sign": {"agree": 8, "disagree": 0}, "on_each_pair's_order": {"agree": 15, "disagree": 5, "too_close_to_tell": 8}, "mean_difference": 0.106, "mean_absolute_difference_as_percent_of_the_mean_size": 66.3, "mean_absolute_difference_in_changes_between_members_as_percent_of_their_mean_size": 136.4}}}, {"quantity": "the barrier, as the rise from the reactants to the highest of them, the top and the products, in eV", "methods_and_checks": ["Plane-wave PAW DFT. rev-vdW-DF2 made the structures and vibrations, from starts that learned potentials proposed, and r²SCAN+rVV10, optB88-vdW and RPBE are single points on those structures. optB88-vdW is close kin to rev-vdW-DF2, so their agreement shows little, and RPBE has no dispersion, so it binds large fragments too weakly. A star marks what is adsorbed. Each fragment is alone in its cell on a clean face, where a film that grows is crowded and rough. Energies are electronic, with no zero-point energy unless they say so. Against 15 barriers of small molecules on Ru, Rh, Ir and NiAl, derived from measurements (three are those of functionals that match molecular beams, one of them RPBE), the mean absolute error was 0.41 eV (46% of the mean size) in rev-vdW-DF2, 0.50 (55%) in r²SCAN+rVV10, 0.35 (39%) in optB88-vdW and 0.16 (18%) in RPBE. On average rev-vdW-DF2 put the 7 from the gas 0.56 eV (77%) too low, the 5 splittings on the surface 0.29 eV (31%) too low and the 3 recombinations 0.28 eV (22%) too high. In rev-vdW-DF2, 29 differences between them of over 0.2 eV (0.87 on average) were 58% off, and 86% had the right sign. So rev-vdW-DF2 missed our pass mark (0.2 eV and 25%, with differences under 50% off and 85% right in sign). RPBE met it. Trends between faces are barely tested. No measured case had a halogen, a precursor or a large ligand, or was on Mo or a silicide. In all 26 whole reactions that were checked against tabulated enthalpies (of metal halides, carbonyls and RuO₄), all four methods put the way from the gaseous precursor to the film too far uphill, by a mean 1.6 to 1.9 eV a molecule (47% to 57% of the mean size). Their spread doesn't show this error, and how it's shared among the steps is unknown."], "members": [{"member": "Al₃Ta(110)", "r²SCAN+rVV10": 1.14, "optB88-vdW": 1.08, "RPBE": 1.2}, {"member": "Al₃Ti(110)", "r²SCAN+rVV10": 1.19, "optB88-vdW": 1.1, "RPBE": 1.17}, {"member": "D0₂₃-ZrAl₃(110)", "rev-vdW-DF2": 0.94, "r²SCAN+rVV10": 1.05, "optB88-vdW": 0.99, "RPBE": 1.12}, {"member": "IrAl(110)", "r²SCAN+rVV10": 1.1, "optB88-vdW": 0.95}, {"member": "RhAl(110)", "note": "On the lowest proposed path DFT couldn't converge this step's saddle, so the barrier is only an estimate, which may be too high or too low.", "r²SCAN+rVV10": 0.91, "RPBE": 1.05}, {"member": "RuAl(100)", "rev-vdW-DF2": 0.51, "r²SCAN+rVV10": 0.55, "optB88-vdW": 0.59, "RPBE": 0.76}, {"member": "RuAl(110)", "note": "On the lowest proposed path DFT couldn't converge this step's saddle, so the barrier is only an estimate, which may be too high or too low. ", "r²SCAN+rVV10": 0.91, "optB88-vdW": 0.63, "RPBE": 0.6}, {"member": "γ-TiAl(110)", "r²SCAN+rVV10": 1.32, "optB88-vdW": 1.19, "RPBE": 1.28}]}]}